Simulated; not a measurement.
{"series": "A free film of a compound in the phase polar orthorhombic (Pca2₁) with (011) faces, 8 layers of cations thick, at its crystal's own lattice, with 3 × (NH3 taken up) on each face of the cell", "what_changes": "the compound", "about": "These values are gathered from the members' own records, and the series may have further members that aren't given here. A pair of members is compared in the methods that have both. The methods disagree on it if two put it in opposite orders, each by more than any stated margin, and it's otherwise too close to tell if one is within that margin. Signs are counted likewise. A percentage is null where the mean size is within the margin. Agreement between methods doesn't show that they're right.", "quantities": [{"quantity": "the film's energy over the compound's usual crystal, against free NH3 at 0 K, in meV per cation", "methods_and_checks": ["Single points, in VASP unless another code is named, on r²SCAN+rVV10 structures that the learned potential PET-MAD searched, at 0 K with static nuclei. One-shot HSE06 is HSE06's energy and levels on r²SCAN+rVV10's orbitals, without self-consistency. r²SCAN+rVV10's adsorption energies of water, with no vibrations, against 10 heats measured on oxides' powders: 39% off on average (our mark is 25%), and 10 are too large in size; the changes between them are 59% off (mark 50%), and 26 of 33 go the right way. This missed our marks. r²SCAN+rVV10's adsorption energies of water and ammonia, with no vibrations, against 6 from thermal desorption off single faces of TiO2 and MgO: 24% off on average (our mark is 25%), and 5 are too large in size; the changes between them are 40% off (mark 50%), and 6 of 6 go the right way. This met our marks. r²SCAN+rVV10's surface energies with water, against 7 measured on powders: 62% off on average (our mark is 25%), and 0 are too large in size; the changes between them are 92% off (mark 50%), and 13 of 17 go the right way. This missed our marks. A search with twice the effort, from another seed, found a lower form, by over 0.02 J/m², in 3 of 34 films with an ending or moved ions that keep their phase. The largest gain was 0.09 J/m², or 8% of their mean surface energy. The records give the forms so found, but a film with no such start may have missed as much."], "members": [{"member": "HfO2", "note": "A film that we count as having left this phase is 0.01 J/m² lower in r²SCAN+rVV10. Its faces have over 11 μC/cm² of uncancelled charge. The bare film that its change counts from is only metastable, 0.36 J/m² over one that has left the phase, in r²SCAN+rVV10. Some of its molecules are on no cation, and its levels depend on how those are turned, so they aren't compared.", "r²SCAN+rVV10": 219.4, "r²SCAN": 222.8, "PBEsol": 182.7, "LDA": 103.1, "one-shot HSE06": 242.0}, {"member": "ZrO2", "note": "A film that we count as having left this phase is 0.08 J/m² lower in r²SCAN+rVV10. Its faces have over 11 μC/cm² of uncancelled charge. The bare film that its change counts from is only metastable, 0.37 J/m² over one that has left the phase, in r²SCAN+rVV10. Some of its molecules are on no cation, and its levels depend on how those are turned, so they aren't compared.", "r²SCAN+rVV10": 195.6, "r²SCAN": 199.7, "PBEsol": 166.0, "LDA": 88.8, "one-shot HSE06": 223.3}, {"member": "Hf0.5Zr0.5O2", "note": "A film that we count as having left this phase is 0.04 J/m² lower in r²SCAN+rVV10. Its faces have over 11 μC/cm² of uncancelled charge. The bare film that its change counts from is only metastable, 0.35 J/m² over one that has left the phase, in r²SCAN+rVV10. Some of its molecules are on no cation, and its levels depend on how those are turned, so they aren't compared.", "r²SCAN+rVV10": 204.8, "r²SCAN": 208.6, "PBEsol": 173.3, "LDA": 94.2, "one-shot HSE06": 230.2}], "agreement": {"margin": 3.0, "all methods": {"on_each_member's_sign": {"agree": 3, "disagree": 0}, "on_each_pair's_order": {"agree": 3, "disagree": 0}}, "r²SCAN against r²SCAN+rVV10": {"on_each_member's_sign": {"agree": 3, "disagree": 0}, "on_each_pair's_order": {"agree": 3, "disagree": 0}, "mean_difference": 3.77, "mean_absolute_difference_as_percent_of_the_mean_size": 1.8, "mean_absolute_difference_in_changes_between_members_as_percent_of_their_mean_size": 2.9}, "PBEsol against r²SCAN+rVV10": {"on_each_member's_sign": {"agree": 3, "disagree": 0}, "on_each_pair's_order": {"agree": 3, "disagree": 0}, "mean_difference": -32.6, "mean_absolute_difference_as_percent_of_the_mean_size": 15.8, "mean_absolute_difference_in_changes_between_members_as_percent_of_their_mean_size": 29.8}, "LDA against r²SCAN+rVV10": {"on_each_member's_sign": {"agree": 3, "disagree": 0}, "on_each_pair's_order": {"agree": 3, "disagree": 0}, "mean_difference": -111.0, "mean_absolute_difference_as_percent_of_the_mean_size": 53.8, "mean_absolute_difference_in_changes_between_members_as_percent_of_their_mean_size": 39.9}, "one-shot HSE06 against r²SCAN+rVV10": {"on_each_member's_sign": {"agree": 3, "disagree": 0}, "on_each_pair's_order": {"agree": 3, "disagree": 0}, "mean_difference": 25.2, "mean_absolute_difference_as_percent_of_the_mean_size": 12.2, "mean_absolute_difference_in_changes_between_members_as_percent_of_their_mean_size": 21.4}}}, {"quantity": "the energy of the change from the bare film, against free NH3 at 0 K, in eV for each (NH3 taken up)", "methods_and_checks": ["Single points, in VASP unless another code is named, on r²SCAN+rVV10 structures that the learned potential PET-MAD searched, at 0 K with static nuclei. One-shot HSE06 is HSE06's energy and levels on r²SCAN+rVV10's orbitals, without self-consistency. r²SCAN+rVV10's adsorption energies of water, with no vibrations, against 10 heats measured on oxides' powders: 39% off on average (our mark is 25%), and 10 are too large in size; the changes between them are 59% off (mark 50%), and 26 of 33 go the right way. This missed our marks. r²SCAN+rVV10's adsorption energies of water and ammonia, with no vibrations, against 6 from thermal desorption off single faces of TiO2 and MgO: 24% off on average (our mark is 25%), and 5 are too large in size; the changes between them are 40% off (mark 50%), and 6 of 6 go the right way. This met our marks. r²SCAN+rVV10's surface energies with water, against 7 measured on powders: 62% off on average (our mark is 25%), and 0 are too large in size; the changes between them are 92% off (mark 50%), and 13 of 17 go the right way. This missed our marks. A search with twice the effort, from another seed, found a lower form, by over 0.02 J/m², in 3 of 34 films with an ending or moved ions that keep their phase. The largest gain was 0.09 J/m², or 8% of their mean surface energy. The records give the forms so found, but a film with no such start may have missed as much."], "members": [{"member": "HfO2", "note": "A film that we count as having left this phase is 0.01 J/m² lower in r²SCAN+rVV10. Its faces have over 11 μC/cm² of uncancelled charge. The bare film that its change counts from is only metastable, 0.36 J/m² over one that has left the phase, in r²SCAN+rVV10. Some of its molecules are on no cation, and its levels depend on how those are turned, so they aren't compared.", "r²SCAN+rVV10": -1.2, "r²SCAN": -1.029, "PBEsol": -1.027, "LDA": -1.384, "one-shot HSE06": -0.884}, {"member": "ZrO2", "note": "A film that we count as having left this phase is 0.08 J/m² lower in r²SCAN+rVV10. Its faces have over 11 μC/cm² of uncancelled charge. The bare film that its change counts from is only metastable, 0.37 J/m² over one that has left the phase, in r²SCAN+rVV10. Some of its molecules are on no cation, and its levels depend on how those are turned, so they aren't compared.", "r²SCAN+rVV10": -1.096, "r²SCAN": -0.931, "PBEsol": -0.935, "LDA": -1.288, "one-shot HSE06": -0.804}, {"member": "Hf0.5Zr0.5O2", "note": "A film that we count as having left this phase is 0.04 J/m² lower in r²SCAN+rVV10. Its faces have over 11 μC/cm² of uncancelled charge. The bare film that its change counts from is only metastable, 0.35 J/m² over one that has left the phase, in r²SCAN+rVV10. Some of its molecules are on no cation, and its levels depend on how those are turned, so they aren't compared.", "r²SCAN+rVV10": -1.144, "r²SCAN": -0.975, "PBEsol": -0.973, "LDA": -1.329, "one-shot HSE06": -0.838}], "agreement": {"margin": 0.03, "all methods": {"on_each_member's_sign": {"agree": 3, "disagree": 0}, "on_each_pair's_order": {"agree": 3, "disagree": 0}}, "r²SCAN against r²SCAN+rVV10": {"on_each_member's_sign": {"agree": 3, "disagree": 0}, "on_each_pair's_order": {"agree": 3, "disagree": 0}, "mean_difference": 0.168, "mean_absolute_difference_as_percent_of_the_mean_size": 14.7, "mean_absolute_difference_in_changes_between_members_as_percent_of_their_mean_size": 5.8}, "PBEsol against r²SCAN+rVV10": {"on_each_member's_sign": {"agree": 3, "disagree": 0}, "on_each_pair's_order": {"agree": 3, "disagree": 0}, "mean_difference": 0.168, "mean_absolute_difference_as_percent_of_the_mean_size": 14.7, "mean_absolute_difference_in_changes_between_members_as_percent_of_their_mean_size": 11.5}, "LDA against r²SCAN+rVV10": {"on_each_member's_sign": {"agree": 3, "disagree": 0}, "on_each_pair's_order": {"agree": 3, "disagree": 0}, "mean_difference": -0.187, "mean_absolute_difference_as_percent_of_the_mean_size": 16.3, "mean_absolute_difference_in_changes_between_members_as_percent_of_their_mean_size": 7.7}, "one-shot HSE06 against r²SCAN+rVV10": {"on_each_member's_sign": {"agree": 3, "disagree": 0}, "on_each_pair's_order": {"agree": 3, "disagree": 0}, "mean_difference": 0.305, "mean_absolute_difference_as_percent_of_the_mean_size": 26.6, "mean_absolute_difference_in_changes_between_members_as_percent_of_their_mean_size": 23.1}}}, {"quantity": "the polar shift in the film's middle, as a percentage of the crystal's", "methods_and_checks": ["Single points, in VASP unless another code is named, on r²SCAN+rVV10 structures that the learned potential PET-MAD searched, at 0 K with static nuclei. One-shot HSE06 is HSE06's energy and levels on r²SCAN+rVV10's orbitals, without self-consistency. It hasn't been checked against measurements. A search with twice the effort, from another seed, found a lower form, by over 0.02 J/m², in 3 of 34 films with an ending or moved ions that keep their phase. The largest gain was 0.09 J/m², or 8% of their mean surface energy. The records give the forms so found, but a film with no such start may have missed as much. With hydrogen on the faces, the levels depend on which of several nearly tied arrangements is lowest. In 33 of our first 94 watered films with several forms, those within 0.1 eV of each other differed by over 0.5 eV in the vacuum's step, and by up to 1.9 eV, or 30% of an ionisation energy."], "members": [{"member": "HfO2", "note": "A film that we count as having left this phase is 0.01 J/m² lower in r²SCAN+rVV10. Its faces have over 11 μC/cm² of uncancelled charge. The bare film that its change counts from is only metastable, 0.36 J/m² over one that has left the phase, in r²SCAN+rVV10. Some of its molecules are on no cation, and its levels depend on how those are turned, so they aren't compared.", "r²SCAN+rVV10": 64.0}, {"member": "ZrO2", "note": "A film that we count as having left this phase is 0.08 J/m² lower in r²SCAN+rVV10. Its faces have over 11 μC/cm² of uncancelled charge. The bare film that its change counts from is only metastable, 0.37 J/m² over one that has left the phase, in r²SCAN+rVV10. Some of its molecules are on no cation, and its levels depend on how those are turned, so they aren't compared.", "r²SCAN+rVV10": 62.0}, {"member": "Hf0.5Zr0.5O2", "note": "A film that we count as having left this phase is 0.04 J/m² lower in r²SCAN+rVV10. Its faces have over 11 μC/cm² of uncancelled charge. The bare film that its change counts from is only metastable, 0.35 J/m² over one that has left the phase, in r²SCAN+rVV10. Some of its molecules are on no cation, and its levels depend on how those are turned, so they aren't compared.", "r²SCAN+rVV10": 63.0}]}]}